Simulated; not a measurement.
{"formula": "NbFePd14", "space_group": "P4/mmm", "property": "Bader charges", "method": {"name": "r²SCAN, with Bader's analysis of the density", "program": "our DFT code", "known_error": "In our tests on over 100 crystals, our DFT code's and VASP's mean charges of an element differed by 0.01 e in the median, and by about 0.3 e at most, in perchlorates, where our DFT code's match a calculation with all the electrons."}, "notes": ["Sites are numbered by element in the order of the structure's list, and are given only where an element's atoms differ by 0.05 e or more.", "A Bader charge is not an oxidation state: in a salt it's usually smaller, and in an alloy it also counts how the atoms share the space.", "Our own script averages the atoms' charges, and gives any maximum of the density on a bond between two like atoms of a non-metal or metalloid to those atoms.", "Electrons between the atoms, as in an electride, count as an atom's unless the density has a maximum there.", "The remaining notes are on the crystal's structure and ground state.", "r²SCAN puts the magnetic metals Cr, Fe and Co too low in energy beside many of their compounds, so one that has been made can seem unstable, most of all where that element is among its competing phases.", "r²SCAN can give a metal moments that are too large, or that the real one lacks, and can choose the wrong order."], "values": {"mean_charges_e": {"Nb": 1.58, "Fe": 0.88, "Pd": -0.18}, "charges_of_unlike_sites_e": {"Pd1": -0.03, "Pd2": -0.08, "Pd3": -0.06, "Pd4": -0.3, "Pd5": -0.2}, "mean_basin_volumes_Å3": {"Nb": 12.2, "Fe": 10.7, "Pd": 15.4}}, "structure": {"cell": {"a": 5.548, "c": 7.75}, "sites": [["Nb", "1a", 0, 0, 0], ["Fe", "1c", 0.5, 0.5, 0], ["Pd", "1b", 0, 0, 0.5], ["Pd", "1d", 0.5, 0.5, 0.5], ["Pd", "2e", 0, 0.5, 0.5], ["Pd", "2f", 0, 0.5, 0], ["Pd", "8r", 0.2503, 0.2503, 0.2422]], "relaxed_in": "r²SCAN", "starting_structure": "a calculated one from the Alexandria database"}, "ground_state": {"method": "r²SCAN", "program": "our DFT code", "energy_above_hull_meV_per_atom": 37, "magnetic_order": "ferromagnetic"}, "run_times": {"this_property": ["Our DFT code, r²SCAN single point with Bader charges (16 atoms, 864 k-points, spin-polarised): 2.8 min on 16 vCPUs (Intel Xeon)."]}}